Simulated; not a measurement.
{"formula": "C12H16N6Zn", "space_group": "Fddd", "property": "lattice thermal conductivity", "of": {"temperature_K": 300}, "method": {"name": "the phonons' Boltzmann equation with three-phonon, four-phonon and isotope scattering, and wave-like tunnelling between branches, on forces from r²SCAN+rVV10", "program": "The DFT code, phono3py 4.13 and FourPhonon 1.3, with our own scripts for the force constants", "known_error": "In our tests near 300 K, some in PBEsol, crystals that were too anharmonic for this method or had imaginary modes came out at 0.3 to 4 times the measured value."}, "notes": ["An element's sites are numbered in the order in which the structure lists them.", "Wavevectors q are in the reciprocal axes of the conventional cell.", "The remaining notes are on the crystal's structure and ground state.", "In a crystal of molecules, the gap in r²SCAN+rVV10 was typically 35 to 45% narrower than by G₀W₀ in our tests."], "caution": "Some of these results are doubtful; see the notes after them.", "structure": {"origin_choice": 2, "cell": {"a": 7.293, "b": 16.014, "c": 21.84}, "sites": [["Zn", "8a", 0.125, 0.125, 0.125], ["C", "16g", 0.125, 0.125, 0.2757], ["C", "16g", 0.125, 0.125, 0.3399], ["C", "32h", 0.0367, 0.0123, 0.7133], ["C", "32h", 0.0374, 0.0557, 0.2464], ["N", "16g", 0.125, 0.125, 0.3933], ["N", "32h", 0.0203, 0.0495, 0.187], ["H", "32h", 0.0383, 0.2443, 0.4246], ["H", "32h", 0.0744, 0.2923, 0.9379], ["H", "32h", 0.1064, 0.0593, 0.7407], ["H", "32h", 0.1325, 0.2635, 0.5701]], "relaxed_in": "r²SCAN+rVV10", "starting_structure": "a measured one from the Crystallography Open Database"}, "values": {"conductivity_W_per_m_K": null}, "ground_state": {"method": "r²SCAN+rVV10", "program": "dft", "energy_above_hull_meV_per_atom": 150, "magnetic_order": "none"}, "notes_on_the_results": {"notes": ["The conductivity isn't settled, since the calculation gives its phonons a mean width of 47.3% of their frequencies, counting none as over 100%, which is too wide for the method, whose limit is 8%. That width may be the method's error, since the crystal has stiff bonds, with phonons up to 3441 cm⁻¹, and where such bonds swing, as in a molecular ion, this method can overstate four-phonon scattering. Without four-phonon scattering, whose calculated rates are unsure once they are so high, the mean width would be 5.1%. The fitted force constants give no imaginary phonon.", "Much of the heat would pass by tunnelling between modes, which this method overestimates in a crystal of weakly bound layers, chains or molecules. The solution itself came to 2.20 W/(m K), as a mean over directions. That and the figures below may be far off, and count as no values. In our tests, crystals that were too anharmonic mostly came out at 0.4 to 0.9 times their measured conductivities, but CuI at 4 times. The force constants were fitted to the forces in 36 randomly displaced supercells, with Born charges found by perturbation theory with r²SCAN.", "By direction, the solution came to 2.19 W/(m K) along a, 1.80 along b and 2.61 along c. The lowest isn't settled, since much of it is tunnelling between modes, which this method overestimates across weakly bound layers or chains. The middle principal value, 2.19, may be too high, since 94% of it is tunnelling between modes, which this method overestimates across weakly bound chains or molecules.", "The heat capacity is 1.80 MJ/(m³ K). In displacements as large as classical thermal motion's, the cubic forces are 14% of the harmonic ones. The strongest bonds set that figure, which says little of a loosely held atom. Over all the modes, most of which carry little heat, the phonons' widths are on average 47.3% of their frequencies, and would be 5.1% without four-phonon scattering. Four-phonon collisions make 46% of the scattering of those that carry the heat.", "Half of the heat is carried by phonons below 31 cm⁻¹, and nine tenths below 68, in a spectrum that reaches 3441 and whose widest gap runs from 2225 to 3025. Half is carried by free paths of over 4.3 nm, in modes that hold 0.41% of the heat capacity. Half is carried by phonons that are faster than 2.0 km/s, and half by those that live longer than 2.3 ps. These medians follow whichever modes still carry the heat, so more scattering can raise them.", "By frequency, in steps of 20 cm⁻¹ from zero, the shares of the heat are 16, 55, 17, 4, 2 and 3%, with 4% above 120. By branch, counted from the lowest at each wavevector, the first 6 carry 24, 31, 22, 3, 7 and 1%, and the other 204 together 12%.", "These are the 8 modes with the largest shares of the heat on this mesh of 180 wavevectors, each with its number of equivalent wavevectors, its frequency, speed and lifetime, and their joint share: branch 2 at q = (1/5, 1/3, 1/3), ×8, 27 cm⁻¹, 2.5 km/s, 3.5 ps, 7.0%; branch 3 at q = (1/5, 0, 1/3), ×4, 33 cm⁻¹, 3.1 km/s, 2.8 ps, 5.2%; branch 2 at q = (1/5, 0, 1/3), ×4, 25 cm⁻¹, 2.4 km/s, 4.4 ps, 5.1%; branch 1 at q = (1/5, 0, 0), ×2, 15 cm⁻¹, 1.6 km/s, 12 ps, 4.2%; branch 3 at q = (0, 1/3, 0), ×2, 32 cm⁻¹, 4.1 km/s, 2.5 ps, 3.8%; branch 5 at q = (1/5, 0, 2/3), ×4, 50 cm⁻¹, 3.0 km/s, 2.7 ps, 3.3%; branch 1 at q = (1/5, 1/3, 1/3), ×8, 23 cm⁻¹, 1.8 km/s, 2.9 ps, 2.9%; branch 1 at q = (1/5, 1/3, 0), ×4, 19 cm⁻¹, 1.7 km/s, 5.2 ps, 2.8%. The modes nearest Γ also stand for the longer waves that the mesh misses, so their shares, and those of the lowest frequencies, depend on the mesh. The four-phonon rates are sampled at random, so the lifetime and share of a mode that is scattered mostly that way can be far off.", "It would be 13% higher without four-phonon scattering, the same with one isotope of each element, and 1% higher by relaxation times. Tunnelling between modes gives 94% of it, or 2.1 W/(m K), which is left out of the shares of the heat above. In grains of 100 nm, whose walls scatter every phonon, it is 2.19 W/(m K), or 100% as much. That includes 2.1 W/(m K) of tunnelling, which was calculated again with the walls' scattering added to the modes' widths. Of the heat in those grains, tunnelling aside, half is carried below 32 cm⁻¹ and nine tenths below 75, and the lowest three branches carry 75%. Tunnelling isn't calculated again for the mean values without four-phonon scattering and with one isotope of each element, but is held at 2.1 W/(m K).", "By the fitted force constants, the lowest optical mode at Γ is 50 cm⁻¹, moving the atoms mostly along b, with 47% of its kinetic energy on Zn, 30% on N (25% on N2) and 18% on C; and the lowest mode of the waves that double the cell, at the zone-boundary point q = (0, 0, 1), is 24 cm⁻¹, moving the atoms mostly along a, with 42% of its kinetic energy on C (14% on C3 and 12% on C4), 30% on N (16% on N2 and 14% on N1) and 23% on Zn. Under 40 cm⁻¹ the fit can be off by tens of cm⁻¹, and can hide a weak instability. A mode can be low because its atoms are heavy, so these shares needn't show which atom is held most loosely.", "At 300 K its phonons are strongly damped. Heat then also shifts their frequencies, which is left out, and can change the value by a third or more. The widths and the four-phonon share may be too high, and the conductivity too low, since the crystal has stiff bonds, with phonons up to 3441 cm⁻¹, and where such bonds swing, as in a molecular ion, this method can overstate four-phonon scattering. Hydrogen's zero-point motion is large, and its effect on the force constants is left out. In our test, r²SCAN gave LiH 1.5 times its measured conductivity, and NaH 3 times a pressed pellet's.", "In its harmonic spectrum, by frozen waves, a mode at Γ or on the zone's boundary is too soft, beside the calculation's noise, to be sure of its frequency or that it's real.", "The remaining notes are on the crystal's structure and ground state.", "Its volume ends 6% smaller than in the measured structure from which it began. The calculation leaves out thermal and zero-point expansion."]}, "run_times": {"this_property": ["Drawing of randomly displaced supercells: 9 s on 4 vCPUs (AMD EPYC).", "r²SCAN+rVV10 single point, 40 runs: from 5 s (210 atoms, 1 k-point) to 42 s (350 atoms, 4 k-points) on 16 vCPUs, summing to 8.8 min.", "r²SCAN DFPT permittivity and Born charges with their ground state (70 atoms, 24 k-points, further k-points of its own for the field's response): 33 s on 16 vCPUs (Intel Xeon).", "phono3py and FourPhonon, phonon Boltzmann transport with three-phonon scattering and randomly sampled four-phonon processes, after a fit of force constants to given forces (70 atoms, 180 three-phonon q-points): 42 min on 32 vCPUs (AMD EPYC).", "Together these used 25 vCPU-hours."]}}